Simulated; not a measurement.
{"series": "Exchange of hydroxide, oxide or water for HF, to give Cr(VI) with n × fluoride, at a net charge of −1", "what_changes": "the number of ligands, n", "about": "These values are gathered from the members' own records, and the series may have further members that aren't given here. A pair of members is compared in the methods that have both. The methods disagree on it if two put it in opposite orders, each by more than any stated margin, and it's otherwise too close to tell if one is within that margin. Signs are counted likewise. A percentage is null where the mean size is within the margin. Agreement between methods doesn't show that they're right.", "quantities": [{"quantity": "log₁₀ K of exchange, with 12 outer waters", "methods_and_checks": ["Single points in def2-TZVPD and SMD water, with any CCSD(T) in a local approximation (DLPNO) and near its basis limit, on B3LYP-D4's structures and vibrations of the lowest forms that a learned potential proposed, at 25 °C. Any CCSD(T) has ωB97M-V's outer waters. All methods share their arrangements, which scatter by about 6 kJ/mol a solute, so small differences between members may be chance. We found too few measured constants of this sort to check it. As a rough guide, this is the check of our binding constants. Against 553 binding constants that were measured, or follow from measured constants, ωB97M-V's values with 12 outer waters were 2.5 powers of ten off on average (50% of their mean size), with a mean error of +1.8.", "The local approximation can err more for a metal's oxo ions than for other species. On seven such reactions it was within 0.04 eV of canonical CCSD(T) for four, and off by 1.0, 2.2 and 2.3 powers of ten for the rest, the last being for HMnO₄'s pKa with no outer waters, which it puts at −2.0 against the canonical −4.3 (about 50% off)."], "members": [{"member": "n = 1", "note": "[CrO₃(OH)]⁻ + HF ⇌ [CrO₃F]⁻ + H₂O. Its record lists a doubt.", "ωB97M-V": 1.0, "PBE0-D3(BJ)": -0.5, "r²SCAN-D4": -1.3, "CCSD(T)": 0.9}, {"member": "n = 2", "note": "[CrO₃F]⁻ + HF ⇌ [CrO₂F₂(OH)]⁻. Its record lists a doubt.", "ωB97M-V": -12.1, "PBE0-D3(BJ)": -14.3, "r²SCAN-D4": -11.8, "CCSD(T)": -13.9}, {"member": "n = 3", "note": "[CrO₂F₂(OH)]⁻ + HF ⇌ [CrO₂F₃]⁻ + H₂O. Its record lists a doubt.", "ωB97M-V": 1.5, "r²SCAN-D4": -1.3}, {"member": "n = 4", "note": "[CrO₂F₃]⁻ + HF ⇌ [CrOF₄(OH)]⁻. Its record lists a doubt.", "ωB97M-V": -22.8, "PBE0-D3(BJ)": -24.5, "r²SCAN-D4": -20.3, "CCSD(T)": -26.0}, {"member": "n = 5", "note": "[CrOF₄(OH)]⁻ + HF ⇌ [CrOF₅]⁻ + H₂O. Its record lists a doubt.", "ωB97M-V": -6.1, "PBE0-D3(BJ)": -5.2, "r²SCAN-D4": -4.3}]}, {"quantity": "log₁₀ K of exchange, with no outer waters", "methods_and_checks": ["Single points in def2-TZVPD and SMD water, with any CCSD(T) in a local approximation (DLPNO) and near its basis limit, on B3LYP-D4's structures and vibrations of the lowest forms that a learned potential proposed, at 25 °C. Each species' form was chosen by ωB97M-V, allowing for outer waters, and so needn't be its lowest without them, or in another method. We found too few measured constants of this sort to check it. As a rough guide, this is the check of our binding constants. Against 553 binding constants that were measured, or follow from measured constants, ωB97M-V's values with no outer waters were 9.3 powers of ten off on average (185% of their mean size), with a mean error of +9.3.", "The local approximation can err more for a metal's oxo ions than for other species. On seven such reactions it was within 0.04 eV of canonical CCSD(T) for four, and off by 1.0, 2.2 and 2.3 powers of ten for the rest, the last being for HMnO₄'s pKa with no outer waters, which it puts at −2.0 against the canonical −4.3 (about 50% off)."], "members": [{"member": "n = 1", "note": "[CrO₃(OH)]⁻ + HF ⇌ [CrO₃F]⁻ + H₂O. Its record lists a doubt.", "ωB97M-V": 5.5, "PBE0-D3(BJ)": 5.1, "r²SCAN-D4": 5.6, "LC-ωPBE-D3(BJ)": 6.0, "CCSD(T)": 5.4}, {"member": "n = 2", "note": "[CrO₃F]⁻ + HF ⇌ [CrO₂F₂(OH)]⁻. Its record lists a doubt.", "ωB97M-V": -11.5, "PBE0-D3(BJ)": -12.6, "r²SCAN-D4": -9.9, "LC-ωPBE-D3(BJ)": -11.8, "CCSD(T)": -13.3}, {"member": "n = 3", "note": "[CrO₂F₂(OH)]⁻ + HF ⇌ [CrO₂F₃]⁻ + H₂O. Its record lists a doubt.", "ωB97M-V": 5.3, "PBE0-D3(BJ)": 5.0, "r²SCAN-D4": 5.6, "LC-ωPBE-D3(BJ)": 6.0}, {"member": "n = 4", "note": "[CrO₂F₃]⁻ + HF ⇌ [CrOF₄(OH)]⁻. Its record lists a doubt.", "ωB97M-V": -22.3, "PBE0-D3(BJ)": -21.3, "r²SCAN-D4": -15.6, "LC-ωPBE-D3(BJ)": -23.3, "CCSD(T)": -25.5}, {"member": "n = 5", "note": "[CrOF₄(OH)]⁻ + HF ⇌ [CrOF₅]⁻ + H₂O. Its record lists a doubt.", "ωB97M-V": -2.9, "PBE0-D3(BJ)": -2.5, "r²SCAN-D4": -0.8, "LC-ωPBE-D3(BJ)": -2.3}]}, {"quantity": "the product's shortest bond from the centre to that ligand, in Å", "methods_and_checks": ["B3LYP-D4 in C-PCM water, with no outer waters. Each species' form was chosen by ωB97M-V, allowing for outer waters, and so needn't be its lowest without them, or in another method."], "members": [{"member": "n = 1", "note": "In [CrO₃F]⁻.", "B3LYP-D4": 1.778}, {"member": "n = 2", "note": "In [CrO₂F₂(OH)]⁻.", "B3LYP-D4": 1.832}, {"member": "n = 3", "note": "In [CrO₂F₃]⁻.", "B3LYP-D4": 1.818}, {"member": "n = 4", "note": "In [CrOF₄(OH)]⁻.", "B3LYP-D4": 1.814}, {"member": "n = 5", "note": "In [CrOF₅]⁻.", "B3LYP-D4": 1.787}]}]}